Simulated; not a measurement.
{"material": "amorphous Si₆₉Mg₃₁ oxynitride with 50% N", "family": "silicate glasses and oxynitrides", "design": {"base": "Si", "second": "Mg", "second_percent": 31, "third": null, "third_percent": 0, "fourth": null, "fourth_percent": 0, "nitrogen": 50}, "nominal_atomic_percent": {"Mg": 13.18, "N": 28.74, "O": 28.74, "Si": 29.34}, "method": "One cell of this glass, which learned potentials quenched from the melt and DFT then relaxed. One cell's values scatter about the glass's. Springs kept the hot anions from pairing. So fast a quench leaves more disorder than a real glass has, and the composition may really crystallise or unmix. VASP then calculated the cells in r²SCAN+rVV10 at one k-point, without spin. A cell counts as relaxed if no force is over 0.15 eV/Å. A learned potential proposes how the ions follow a strain or a field, and directions in which it slides are pinned. That can leave one cell's modulus a fifth too high. The moduli are Voigt's averages, an upper bound. Neighbours are counted within 1.32 times the cation's usual distance to its three nearest anions, and their means are over the cations. The mean bond length averages each kind of bond's median. The formation energy is from the elements' crystals and molecules, whose runs had their own cutoff and k-meshes, with no correction. The electrons' responses are plain r²SCAN's. The spectrum is of independent electrons on a finer mesh, with the empty bands raised by HSE06's shift. Tauc's line is fitted where α is 30,000 to 200,000 per cm, and no gap is given where it ends well below the cells' lowest transitions. The index is at 633 nm, from ε∞ in a finite field, with that spectrum's dispersion.", "check_against_measurements": {"summary": "Against measurements on dense films and bulk glasses of oxides and oxynitrides, this method's mean error, and its root-mean-square error in a change, were: density 1% low and 5% (45 cases); Young's modulus 18% low and 21% (29 cases); index 1% high and 3% (34 cases); dielectric constant κ 3% low and 37% (76 cases); Tauc gap 13% low and 23% (31 cases, and 1 with no value). Over amorphous materials of all sorts, they were 1% high and 2% for 50 bond lengths, and 1% high and 13% for 53 coordination numbers. No formation energy or thermal conductivity was compared.", "properties": {"density": {"bar": "met", "least_change_taken_as_resolved": "12%"}, "Young's modulus": {"bar": "missed, with an error in a change of 21% (23% among films), against a bar of 11% and 64% for predicting no change", "least_change_taken_as_resolved": "26%"}, "refractive index": {"bar": "missed, with an error in a change of 4.1% among films, against a bar of 3.5% and 19% for predicting no change", "least_change_taken_as_resolved": "7%"}, "dielectric constant κ": {"bar": "missed, with an error in a change of 37% (45% among films), against a bar of 15% and 90% for predicting no change", "least_change_taken_as_resolved": "45%"}, "Tauc gap": {"bar": "missed, with an error in a change of 23%, against a bar of 9% and 39% for predicting no change", "least_change_taken_as_resolved": "26%"}, "mean bond length": {"bar": "missed, with an error in a change of 2.7% among films, against a bar of 2% and 22% for predicting no change", "least_change_taken_as_resolved": "4%"}, "mean coordination number": {"bar": "missed, with an error in a change of 13% (15% among films), against a bar of 10% and 69% for predicting no change", "least_change_taken_as_resolved": "17%"}}}, "atoms_in_the_cell": {"Mg": 13, "N": 28, "O": 29, "Si": 29}, "density_g_per_cm3": 2.799, "youngs_modulus_gpa": 152.72, "mean_coordination": 4.214, "mean_bond_length_angstrom": 1.829, "formation_energy_ev_per_atom": -2.011, "bulk_modulus_gpa": 93.837, "shear_modulus_gpa": 62.145, "failures": [], "structure_from_the_learned_potential": {"cubic_cell_side_angstrom": 10.576, "positions_angstrom": {"Mg": [[2.954, 3.002, 6.679], [8.613, 8.767, 6.38], [7.61, 5.887, 8.957], [7.763, 1.097, 7.134], [10.356, 3.729, 7.196], [9.002, 1.458, 2.738], [3.576, 9.97, 10.443], [7.394, 1.204, 10.071], [2.521, 7.11, 2.457], [0.426, 9.201, 1.381], [6.754, 9.553, 1.79], [5.21, 5.635, 2.996], [3.154, 3.168, 10.339]], "N": [[4.166, 1.343, 10.024], [5.151, 6.455, 4.867], [6.453, 2.153, 1.009], [3.33, 8.592, 3.717], [10.336, 0.622, 1.413], [9.653, 7.021, 6.323], [4.055, 6.517, 7.514], [9.25, 6.246, 3.556], [6.955, 4.884, 2.056], [5.836, 8.835, 8.575], [1.801, 7.653, 5.929], [0.661, 8.425, 3.409], [0.638, 7.504, 0.168], [5.31, 6.226, 9.574], [4.451, 9.108, 6.104], [3.922, 1.196, 7.085], [8.308, 7.523, 9.828], [8.414, 9.912, 8.306], [1.868, 10.415, 5.447], [7.023, 10.208, 5.962], [2.37, 4.865, 5.986], [4.166, 3.589, 8.409], [10.186, 1.743, 4.46], [1.389, 6.431, 8.117], [9.099, 2.415, 10.307], [4.213, 0.605, 4.233], [5.858, 8.932, 3.687], [4.839, 10.317, 1.559]], "O": [[6.279, 5.228, 7.361], [8.695, 2.677, 7.694], [7.604, 5.44, 5.34], [3.401, 3.114, 4.5], [9.343, 5.636, 0.987], [1.095, 2.293, 6.641], [3.155, 5.458, 3.259], [3.213, 8.119, 9.56], [10.005, 0.216, 6.604], [0.254, 0.549, 9.217], [9.899, 4.382, 5.415], [3.995, 2.296, 2.0], [6.337, 1.572, 8.413], [7.284, 9.94, 0.068], [8.573, 8.784, 4.311], [2.737, 5.686, 10.413], [2.12, 10.189, 1.104], [1.399, 2.183, 0.361], [0.31, 8.824, 7.989], [9.349, 4.832, 8.66], [7.184, 4.121, 9.863], [7.552, 0.252, 3.141], [1.109, 4.035, 3.631], [6.826, 7.696, 6.518], [4.795, 4.32, 0.677], [9.183, 8.197, 1.736], [9.214, 3.631, 2.908], [1.913, 1.468, 3.028], [4.383, 6.884, 1.55]], "Si": [[2.542, 6.317, 6.758], [4.734, 1.847, 8.442], [10.425, 1.498, 10.503], [4.971, 1.372, 0.99], [0.49, 7.49, 7.078], [1.822, 6.937, 9.69], [7.215, 9.814, 4.333], [9.618, 7.9, 3.335], [8.61, 3.473, 9.127], [0.566, 1.053, 5.696], [4.855, 5.114, 8.21], [4.611, 7.598, 8.747], [1.793, 8.826, 4.649], [5.984, 9.158, 6.852], [9.165, 5.856, 5.231], [10.309, 3.367, 4.143], [2.481, 4.521, 4.361], [10.057, 10.196, 8.15], [9.518, 7.149, 0.375], [8.607, 5.115, 2.362], [4.462, 9.881, 3.138], [1.422, 0.99, 1.591], [7.532, 8.955, 9.394], [6.46, 3.821, 0.82], [6.351, 6.189, 5.987], [3.426, 1.878, 3.46], [4.688, 8.053, 4.708], [3.61, 0.11, 5.866], [4.337, 5.864, 0.332]]}}, "structure_relaxed_by_dft": {"cubic_cell_side_angstrom": 10.563, "positions_angstrom": {"Mg": [[2.951, 3.002, 6.676], [8.606, 8.767, 6.376], [7.589, 5.884, 8.943], [7.75, 1.104, 7.118], [10.342, 3.729, 7.188], [8.957, 1.479, 2.709], [3.564, 9.96, 10.433], [7.39, 1.212, 10.051], [2.524, 7.114, 2.437], [0.419, 9.196, 1.377], [6.754, 9.522, 1.79], [5.192, 5.621, 2.992], [3.164, 3.164, 10.366]], "N": [[4.166, 1.338, 10.01], [5.126, 6.431, 4.867], [6.456, 2.149, 1.014], [3.328, 8.579, 3.715], [10.321, 0.629, 1.409], [9.633, 7.015, 6.326], [4.052, 6.511, 7.51], [9.236, 6.243, 3.555], [6.944, 4.89, 2.053], [5.831, 8.831, 8.575], [1.792, 7.642, 5.92], [0.66, 8.417, 3.397], [0.644, 7.494, 0.179], [5.32, 6.225, 9.563], [4.44, 9.091, 6.101], [3.909, 1.196, 7.074], [8.293, 7.51, 9.824], [8.41, 9.897, 8.294], [1.863, 10.404, 5.428], [7.015, 10.183, 5.959], [2.371, 4.858, 5.973], [4.157, 3.584, 8.403], [10.149, 1.733, 4.456], [1.394, 6.417, 8.111], [9.09, 2.432, 10.302], [4.214, 0.602, 4.224], [5.856, 8.908, 3.685], [4.843, 10.294, 1.551]], "O": [[6.271, 5.202, 7.348], [8.688, 2.677, 7.682], [7.592, 5.427, 5.33], [3.408, 3.114, 4.486], [9.341, 5.621, 0.987], [1.09, 2.294, 6.621], [3.139, 5.45, 3.231], [3.203, 8.115, 9.551], [9.991, 0.205, 6.591], [0.256, 0.557, 9.206], [9.883, 4.376, 5.409], [3.984, 2.284, 1.981], [6.328, 1.571, 8.398], [7.297, 9.94, 0.077], [8.573, 8.779, 4.312], [2.749, 5.688, 10.409], [2.121, 10.171, 1.12], [1.407, 2.19, 0.369], [0.323, 8.816, 7.984], [9.341, 4.842, 8.645], [7.167, 4.118, 9.843], [7.537, 0.25, 3.134], [1.101, 4.024, 3.628], [6.811, 7.677, 6.516], [4.791, 4.317, 0.677], [9.171, 8.189, 1.73], [9.193, 3.627, 2.906], [1.909, 1.472, 3.035], [4.4, 6.891, 1.551]], "Si": [[2.543, 6.308, 6.745], [4.721, 1.841, 8.431], [10.414, 1.511, 10.494], [4.977, 1.361, 0.984], [0.49, 7.475, 7.078], [1.821, 6.926, 9.68], [7.204, 9.802, 4.33], [9.609, 7.893, 3.329], [8.601, 3.48, 9.116], [0.561, 1.048, 5.68], [4.847, 5.106, 8.206], [4.606, 7.594, 8.736], [1.788, 8.812, 4.64], [5.969, 9.147, 6.853], [9.15, 5.852, 5.228], [10.289, 3.355, 4.14], [2.477, 4.514, 4.349], [10.049, 10.184, 8.142], [9.512, 7.134, 0.372], [8.596, 5.115, 2.361], [4.459, 9.862, 3.129], [1.416, 0.988, 1.6], [7.53, 8.95, 9.39], [6.457, 3.816, 0.824], [6.334, 6.171, 5.978], [3.431, 1.873, 3.451], [4.683, 8.033, 4.704], [3.603, 0.106, 5.856], [4.348, 5.866, 0.334]]}}, "run_times": ["melt and quench on the learned potential PET-MAD-S 1.6 (with VASP's single points, to correct its pressure), 6 runs (99 to 103 atoms): 4,529 to 5,302 s each on 4 vCPUs (AMD EPYC).", "r²SCAN+rVV10 relaxation in VASP, 6 runs (99 to 103 atoms): 238 to 382 s each on 16 vCPUs (AMD EPYC, Intel Xeon).", "r²SCAN response to a field in VASP, 4 runs (99 to 103 atoms): 469 to 828 s each on 16 vCPUs (AMD EPYC, Intel Xeon).", "r²SCAN+rVV10 force constants in VASP, 4 runs (99 to 103 atoms): 369 to 522 s each on 16 vCPUs (AMD EPYC, Intel Xeon).", "r²SCAN+rVV10 elastic constants in VASP, 6 runs (99 to 103 atoms): 440 to 801 s each on 16 vCPUs (AMD EPYC, Intel Xeon).", "HSE06 levels in VASP, 4 runs (99 to 103 atoms): 97 to 119 s each on 16 vCPUs (AMD EPYC, Intel Xeon).", "r²SCAN optical spectrum in VASP, 4 runs (99 to 103 atoms): 478 to 696 s each on 16 vCPUs (AMD EPYC)."]}